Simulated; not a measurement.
{"formula": "Sc2Mo4Ga3C3", "space_group": "C2/c", "property": "electric field gradients and quadrupole couplings", "method": {"name": "r²SCAN", "program": "dft", "known_error": "In our tests on 74 crystals, 83 quadrupole couplings of various elements lay typically 10% from the measured ones, and within 25% four times in five, though small ones can be far off."}, "notes": ["The gradients are for atoms at rest. Vzz is the tensor's principal value of largest size. A coupling is the size of eQVzz/h, for the isotope's tabulated quadrupole moment Q (Stone, IAEA, INDC(NDS)-0833, 2021). A site's number counts its element's sites in the structure's order."], "caution": "Some of these results are doubtful; see the notes after them.", "structure": {"cell": {"a": 9.338, "b": 5.416, "c": 13.716, "beta": 103.9}, "sites": [["Sc", "8f", 0.0416, 0.081, 0.8904], ["Mo", "8f", 0.1113, 0.4075, 0.0796], ["Mo", "8f", 0.2266, 0.4217, 0.4206], ["Ga", "4e", 0, 0.4594, 0.25], ["Ga", "8f", 0.2289, 0.1421, 0.2515], ["C", "4c", 0.25, 0.25, 0], ["C", "8f", 0.0837, 0.2508, 0.4998]], "relaxed_in": "r²SCAN", "starting_structure": "a calculated one from the Open Quantum Materials Database"}, "values": {"sites": {"Sc": {"Vzz_1e21_V_per_m2": -1.06, "asymmetry": 0.83, "isotope": "45Sc", "quadrupole_coupling_size_MHz": 5.63, "highest_NQR_line_MHz": 1.12}, "Mo1": {"Vzz_1e21_V_per_m2": 2.25, "asymmetry": 0.94, "isotope": "95Mo", "quadrupole_coupling_size_MHz": 1.2, "highest_NQR_line_MHz": 0.32}, "Mo2": {"Vzz_1e21_V_per_m2": -2.45, "asymmetry": 0.93, "isotope": "95Mo", "quadrupole_coupling_size_MHz": 1.31, "highest_NQR_line_MHz": 0.349}, "Ga1": {"Vzz_1e21_V_per_m2": -12.2, "asymmetry": 0.26, "Vzz_axis": "at 88° to its shortest bond (to Ga)", "isotope": "69Ga", "quadrupole_coupling_size_MHz": 50.6, "highest_NQR_line_MHz": 25.6}, "Ga2": {"Vzz_1e21_V_per_m2": -12.5, "asymmetry": 0.26, "Vzz_axis": "at 89° to its shortest bond (to Ga)", "isotope": "69Ga", "quadrupole_coupling_size_MHz": 51.6, "highest_NQR_line_MHz": 26.1}, "C1": {"Vzz_1e21_V_per_m2": 1.24, "asymmetry": 0.37}, "C2": {"Vzz_1e21_V_per_m2": -0.93, "asymmetry": 0.5}}}, "ground_state": {"method": "r²SCAN", "program": "dft", "energy_above_hull_meV_per_atom": 0, "magnetic_order": "none"}, "notes_on_the_results": {"notes": ["By Löwdin's projections, Ga1's p orbital along the axis of Vzz holds 1.00 electrons, and the two across it 0.70 each on average; Ga2's p orbital along the axis of Vzz holds 1.01 electrons, and the two across it 0.71 each on average. These counts move charge from anions to cations, so they compare only between sites with like neighbours, and to about 0.03 electron. In our tests such counts followed large changes of a gradient, but not always those of about 10%.", "At Sc, Mo1, Mo2, C1 and C2, a coarser mesh of k-points may change the gradient by up to a quarter, or by 0.04 × 10²¹ V/m² where it is small.", "Where the asymmetry is near 1, Vzz's sign and axis say little."]}, "run_times": {"this_property": ["r²SCAN single point with electric field gradients, 2 runs (24 atoms): 34 s (300 k-points) and 65 s (576 k-points) on 16 vCPUs (Intel Xeon).", "r²SCAN single point (24 atoms, 300 k-points): 58 s on 16 vCPUs (Intel Xeon).", "Together these used 42 vCPU-minutes."]}}